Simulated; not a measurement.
{"formula": "Pu2Cl3F2", "space_group": "C2/m", "property": "band gap", "method": {"name": "HSE06, without phonons or spin–orbit coupling", "program": "dft", "known_error": "We have no test on such magnets, and in our tests on four magnetic dioxides of actinides HSE06 missed the measured gap by 0.3 eV on average."}, "notes": ["Spin–orbit coupling, which is left out, splits a partly filled f shell, and may change this gap markedly.", "Coordinates of k are in the reciprocal axes of the conventional cell.", "The remaining notes are on the crystal's structure and ground state.", "A partly filled 5f shell has several states in r²SCAN, and a calculation can end in one that is up to 0.1 eV per atom above the lowest, with another gap and another ranking of the magnetic orders.", "r²SCAN puts the filled 5f levels of plutonium too high and the empty ones too low, so the real gap may be much wider than r²SCAN's, as it was by 1.5 to 2 eV in our tests of three dioxides.", "r²SCAN can choose the wrong magnetic order, or give one to a crystal that really has none."], "caution": "The crystal's structure or ground state is in some doubt; see the notes after the results.", "values": {"band_gap_eV": 0.38, "gap_type": "direct", "valence_top_at": "zone-boundary point k = (0, 0, 0.5)", "conduction_bottom_at": "zone-boundary point k = (0, 0, 0.5)", "least_direct_gap_eV": 0.38, "band_gap_with_spin_orbit_eV": null}, "structure": {"cell": {"a": 12.534, "b": 3.991, "c": 6.655, "beta": 99.88}, "sites": [["Pu", "4i", 0.3263, 0, 0.7921], ["Cl", "2a", 0, 0, 0], ["Cl", "4i", 0.1332, 0, 0.5006], ["F", "4i", 0.2622, 0, 0.1243]], "relaxed_in": "r²SCAN", "starting_structure": "a calculated one from the Alexandria database"}, "ground_state": {"method": "r²SCAN", "program": "dft", "energy_above_hull_meV_per_atom": 40, "band_gap_eV": 0.14, "band_gap_with_spin_orbit_eV": 0.1, "magnetic_order": "ferromagnetic", "kind_of_order_is_decided_in_this_method": false}, "notes_on_the_results": {"notes": ["Both edges belong to the majority spin.", "The valence bands are as high at a point near k = (0.66, 0.07, 0.18), to within 0.01 eV.", "HSE06 with spin–orbit coupling isn't set up here for magnets. The change that the coupling makes in r²SCAN would leave a gap of 0.34 eV, but what it does to this partly filled shell there needn't hold in HSE06.", "The remaining notes are on the crystal's structure and ground state.", "The ground state's moments on plutonium are the spins alone, without the orbital moments that spin–orbit coupling brings. The real moments on plutonium, and their order, may be quite different, or they may vanish.", "The magnetic order is undecided, since an order that lay near or below parallel spins in rougher runs has no final run on this structure.", "A distortion to a lower symmetry strains the crystal by up to 1.1% and shifts atoms by up to 0.08 Å, which is averaged out in the structure that is given."]}, "run_times": {"this_property": ["HSE06 single point with band energies, 3 runs (7 atoms, 48 k-points, spin-polarised): from 2.3 min (bands at 3 k-points) to 2.9 min (bands at 7 k-points) on 16 vCPUs (AMD EPYC), summing to 7.7 min.", "PBEsol+U single point, 2 runs (7 atoms, 16 k-points, spin-polarised): 14 to 33 s each on 4 vCPUs (Intel Xeon).", "PBEsol+U search for the lowest filling of the orbitals (7 atoms, 16 k-points, spin-polarised, light settings): 48 s on 4 vCPUs (Intel Xeon).", "Together these used 2.2 vCPU-hours."]}}